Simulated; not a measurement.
{"defect": "N in place of O", "place": "5.1 Å into the amorphous SiO₂ from interface 1, the Si face, (0001), of 4H-SiC under SiO₂", "stack": "SiO₂ on the polar faces of 4H-SiC", "series": ["N on the O site in a stack of SiO₂ on the polar faces of 4H-SiC, by its depth at interface 1, the Si face, (0001), of 4H-SiC under SiO₂"], "model": "The clean cell has 282 atoms and is 11.1 × 11.1 Å in the plane. It repeats 15 Å of 4H-SiC and 11 Å of amorphous SiO₂, with no vacuum. In the plane the 4H-SiC has r²SCAN's lattice constant (a = 3.078 Å). The film is one small, fully bonded network of about 2.2 g/cm³, which stands in for the glass. Interface 1 has 11 Si–O bonds to the film, with one C adatom on three Si. Interface 2 has eight C–Si and three C–O bonds to the film. The cell is one of 48 networks that were annealed by switching bonds under a model of springs, with eight H atoms on chosen sorts of site. The learned potential PET-MAD relaxed the lowest, and r²SCAN chose among eight for a low energy, a clean gap, a small field in the channel and a usual density. The cell was aged until 47 anneals and pushes with PET-MAD proposed nothing that r²SCAN put 0.01 eV lower. r²SCAN then relaxed its atoms and its period. A real interface has many local structures, and this is only one.", "method": "Plane-wave PAW DFT in our DFT code, with waves that fade out about a cutoff of 510 eV and end at 561, the one k-point (¼, ¼, ¼) and 0.01 eV of Gaussian smearing. The meta-GGA r²SCAN and the screened hybrid HSE06 each relaxed all the atoms, at a fixed lattice. The learned potential PET-MAD, which knows no charge, relaxed 46 starts near this site and proposed 8 forms. Rough neutral single points, and then the relaxed states' orbitals, suggested which charges could be stable with the Fermi level between about -1.6 and 4.7 eV on HSE06's scale below. No charge past ±4 was tried, nor past ±2 in a cell that differs from the clean one only by an O atom or an added H. r²SCAN relaxed the likeliest forms, and some that were built by rule, with the charge +1, 0 or −1. In each charge that it held, it also relaxed any new form among the lowest two that another learned potential found from those forms and 32 or more distortions. That search had two rounds, whose starts and forms are counted together, repeats included. The second had more and other distortions, and handed up to twice as many forms to r²SCAN. HSE06 relaxed the lowest of them and further starts, with the charge +1, 0 or −1. Each charge's lowest state was then solved again, in every functional, with a free spin and a search for lower electronic states. A charge counts only if it stays at the defect. Its periodic images are removed by this study's own solution of Komsa and Pasquarello's model, with a Gaussian charge and a fitted dipole between layers of calculated permittivity, lined up at the far atoms. As a check, HSE06 relaxed each state again in a cell of twice the area, without that search. A layer's band edges are calculated apart, in the same functional on a k-mesh, and lined up by the potential at its inner atoms. They are the bulk material's, and lack a thin layer's confinement, though a monolayer's are those of the lone sheet. A crystal's have r²SCAN's shift from spin–orbit coupling, which nothing else has, and a glass's lie in the tails of its bands. No energy has vibrations or temperature.", "known_errors": "Against 10 measured levels of dangling bonds at Si and SiC under SiO₂, HSE06 was 0.58 eV off on average (28% of the gap). That failed our check, as it did no better between like cases than predicting no change. On Si its +1/0 levels were on average 0.31 eV too low (28%), and its 0/−1 levels 0.13 eV too high (12%). On SiC those of a C adatom over a second-layer C, which may not be the measured centre, were 2.01 eV too high (62%). On the hollow site, which was tried afterwards, its +1/0 level was 0.43 eV too low (13%), and its 0/−1 level 0.92 eV too high (28%). Against 46 measured levels of main-group defects in bulk crystals, placed in the middle of such stacks' channels, HSE06 gave a value for 43, and was 0.13 eV off on average (7% of the gap). That missed our marks, but beat predicting no change between like cases. Against 24 measured levels of transition metals placed likewise, HSE06 was 0.18 eV off on average (13% of the gap). That passed our check. Against 9 measured levels in insulators, which are less surely assigned, HSE06 gave a value for 7, and was 0.54 eV off on average (8% of the insulator's calculated gap), mostly too low. That missed our marks, but beat predicting no change between like cases. Against 36 measured valence offsets at insulators, HSE06 was 0.73 eV off on average (36% of their size), mostly too low. That missed our marks, but beat predicting no change between like cases. HSE06's isotropic hyperfine couplings were a median of 22% from 9 measured ones. That missed our marks, but beat predicting no change between like cases. This stack's HSE06 barrier for holes from 4H-SiC into amorphous SiO₂, at its (0001) face, is 0.64 eV (23%) under the median of 4 laboratories' measurements, which span 1.1 eV. This stack's HSE06 barrier for electrons from the valence edge of 4H-SiC into amorphous SiO₂, at its (0001) face, is 0.72 eV (12%) under one laboratory's measurement. A 4×4 k-mesh moved r²SCAN's formation energies of seven defects by up to 0.03 eV (about 1%) in a stack on Si that is 12 Å wide, and a Si vacancy's by 0.18 eV (about 5%) in one of 11 Å. The search for forms had one round unless the method says two, and it can miss a lower one, above all in a glass. After one round, a harder search put some charge over 0.1 eV lower in r²SCAN in 18 of 70 random defects, by 0.55 eV on average (19% of those formation energies) and up to 1.3. After two, a third round did so in 8 of 50 others, by 0.47 eV on average (23% of those formation energies) and up to 1.0. A state with fewer than two unpaired electrons had our DFT code's light search for lower electronic states, and its standard one lowered none of 180 such states. In 139 defects, VASP's r²SCAN levels on the same structures differed by 0.02 eV on average (0.8% of the first layer's HSE06 gap).", "notes": ["The defect may have further levels in its own layer's wider gap, since a charge whose orbital lies in the bands of 4H-SiC can't be kept on it here."], "conventions": "Edges, levels and orbitals count from each functional's own valence edge of 4H-SiC, where that layer comes nearest to the defect. A formation energy has the Fermi level there, and exchanges atoms with N₂ molecules and O₂ molecules. Atoms keep their numbers in the clean stack. The near atoms' places count from the defect's centre, with z across the layers. Each is at its periodic image nearest that, so a bond may cross the cell's edge. An IAO charge is an atom's charge in our DFT code's intrinsic atomic orbitals. A distortion includes any shift of whole layers against each other, which so small a cell can exaggerate.", "the_site_in_the_clean_stack_in_HSE06": {"atoms": [{"atom": "O221", "bonds_angstrom": ["Si 1.610", "Si 1.615"], "bond_angles_degrees": [160.4], "iao_charge": -0.92}]}, "band_edges_eV": {"HSE06": {"4H-SiC": {"valence": 0.0, "conduction": 3.13}, "amorphous SiO₂": {"valence": -2.37, "conduction": 5.1}}, "HISS": {"4H-SiC": {"valence": 0.0, "conduction": 3.67}, "amorphous SiO₂": {"valence": -2.72, "conduction": 5.83}}, "TASK": {"4H-SiC": {"valence": 0.0, "conduction": 2.96}, "amorphous SiO₂": {"valence": -2.19, "conduction": 6.31}}, "r²SCAN": {"4H-SiC": {"valence": 0.0, "conduction": 2.6}, "amorphous SiO₂": {"valence": -1.94, "conduction": 4.43}}, "G₀W₀ from HSE06, in the bulk crystal, on HSE06's scale, with no like correction to the defect's levels": {"known_error": "G₀W₀'s edges aren't shown to be better than the hybrids'. It has no vertex terms or vibrations, its gap of Si is 1.41 eV, or 26% over the 1.12 measured at room temperature, and a start from r²SCAN made seven crystals' gaps 6 to 15% narrower.", "4H-SiC": {"valence": -0.68, "conduction": 3.01}}}, "lowest held charges as the Fermi level rises through the gap of 4H-SiC": {"HSE06": ["0", "−1"], "HISS": ["0", "−1"], "TASK": ["0", "−1"], "r²SCAN": ["0", "−1"]}, "charge_transition_levels": [{"charges": "0/−1", "eV": {"HSE06": 0.99, "HISS": 1.46, "TASK": 0.43, "r²SCAN": 0.55}, "against 4H-SiC": {"in the gap": ["HSE06", "HISS", "TASK", "r²SCAN"]}, "in_HSE06": {"both_charges_can_be_the_lowest": true, "mass_weighted_distortion_angstrom_root_u": 3.7, "from the edges of 4H-SiC, eV": {"over_valence": 0.99, "under_conduction": 2.14}, "from the edges of amorphous SiO₂, eV": {"over_valence": 3.36, "under_conduction": 4.11}, "at the fixed atoms of charge 0": {"vertical_level_eV": 2.62, "relaxation_energy_eV": 1.63}, "at the fixed atoms of charge −1": {"vertical_level_eV": -0.09, "relaxation_energy_eV": 1.08}, "eV in a cell of twice the area": 1.01}}], "charge_states": [{"charge": "0", "formation_energy_eV": {"HSE06": 5.28, "HISS": 5.34, "r²SCAN": 5.21}, "in_HSE06": {"net_spin_moment_mu_B": 1, "atoms": [{"atom": "N283", "bonds_angstrom": {"Si217": 1.684, "Si202": 1.691}, "bond_angles_degrees": [167.1], "iao_charge": -0.8}], "new_bonds_angstrom": {"Si202–N283": 1.69, "Si217–N283": 1.68}, "largest_move_of_a_host_atom_angstrom": {"within 5 Å": 0.14, "beyond": 0.1}, "hirshfeld_spins": {"N283": 0.77}, "hyperfine_couplings_MHz": [{"atom": "N283", "isotope": "N-14", "isotropic": 28.2, "principal_values": [-13.0, -11.8, 109.5]}, {"atom": "Si217", "isotope": "Si-29", "isotropic": 41.3, "principal_values": [38.4, 42.2, 43.2]}, {"atom": "Si202", "isotope": "Si-29", "isotropic": 37.2, "principal_values": [34.6, 38.2, 38.9]}, {"atom": "O239", "isotope": "O-17", "isotropic": -20.3, "principal_values": [-30.2, -15.5, -15.2]}], "localised_orbitals": [{"eV": -1.69, "spin": "up", "filling": 1.0, "share_on_the_near_atoms": 0.48, "largest_shares": {"N283": 0.34}}, {"eV": -1.24, "spin": "down", "filling": 1.0, "share_on_the_near_atoms": 0.87, "largest_shares": {"N283": 0.65}}, {"eV": 1.75, "spin": "down", "filling": 0.0, "share_on_the_near_atoms": 0.98, "largest_shares": {"N283": 0.75}}], "included_correction_for_periodic_images_eV": 0.0, "near_atoms_angstrom": {"N283": [0.0, 0.0, 0.0], "Si217": [1.43, 0.3, -0.84], "Si202": [-1.2, -0.35, 1.14], "O239": [2.47, 0.61, 0.38], "O243": [-0.4, -1.03, 2.37], "O267": [1.12, 1.48, -1.95], "O268": [-2.24, -1.44, 0.55], "O265": [-2.07, 0.91, 1.64], "O236": [2.02, -0.9, -1.74], "O229": [-2.42, -1.09, -2.05], "O190": [-1.61, 2.58, -1.78], "Si207": [-2.81, -2.06, -0.82], "Si208": [0.08, -2.41, 3.04], "O231": [0.95, -3.33, 2.03], "Si219": [1.01, 1.6, -3.55], "H191": [-1.23, 2.8, -2.63], "Si192": [-2.99, 2.24, 1.56]}}, "change of HSE06's formation energy in a cell of twice the area, eV": -0.01, "higher_forms_without_the_electronic_search": {"HSE06": [{"eV_higher": 0.04, "net_spin_moment_mu_B": 1, "new_bonds_angstrom": {"Si202–N283": 1.69, "Si217–N283": 1.69}}]}}, {"charge": "−1", "formation_energy_eV": {"HSE06": 6.27, "HISS": 6.8, "r²SCAN": 5.76}, "in_HSE06": {"net_spin_moment_mu_B": 0, "atoms": [{"atom": "N283", "bonds_angstrom": {"Si202": 1.626, "Si217": 1.627}, "bond_angles_degrees": [146.4], "iao_charge": -1.23}], "new_bonds_angstrom": {"Si202–N283": 1.63, "Si217–N283": 1.63}, "largest_move_of_a_host_atom_angstrom": {"within 5 Å": 1.96, "beyond": 0.19}, "localised_orbitals": [{"eV": 0.24, "spin": "both", "filling": 1.0, "share_on_the_near_atoms": 0.98, "largest_shares": {"N283": 0.63}}, {"eV": 0.55, "spin": "both", "filling": 1.0, "share_on_the_near_atoms": 0.98, "largest_shares": {"N283": 0.73}}], "included_correction_for_periodic_images_eV": 0.16, "near_atoms_angstrom": {"N283": [-0.21, 0.24, -0.18], "Si217": [1.29, 0.32, -0.8], "Si202": [-1.16, -0.32, 1.02], "H191": [-1.12, 1.67, -1.07], "O239": [2.44, 0.56, 0.38], "O243": [-0.38, -1.03, 2.31], "O268": [-2.19, -1.51, 0.55], "O236": [1.93, -0.92, -1.71], "O267": [1.26, 1.52, -1.96], "O265": [-2.16, 0.83, 1.67], "O190": [-1.51, 2.43, -1.58], "O229": [-2.45, -1.15, -2.05], "Si207": [-2.79, -2.11, -0.8], "Si208": [0.07, -2.39, 2.98], "Si219": [1.02, 1.65, -3.53], "O231": [0.94, -3.36, 2.02], "Si192": [-3.01, 2.19, 1.59]}}, "change of HSE06's formation energy in a cell of twice the area, eV": 0.01, "higher_forms_without_the_electronic_search": {"HSE06": [{"eV_higher": 0.1, "net_spin_moment_mu_B": 0, "new_bonds_angstrom": {"H191–N283": 1.08, "Si202–N283": 1.68, "Si217–N283": 1.68}, "broken_bonds_angstrom": {"O190–H191": 1.63}}], "r²SCAN": [{"eV_higher": 0.07, "net_spin_moment_mu_B": 0, "new_bonds_angstrom": {"H191–N283": 1.08, "Si202–N283": 1.68, "Si217–N283": 1.68}, "broken_bonds_angstrom": {"O190–H191": 1.62}}, {"eV_higher": 0.36, "net_spin_moment_mu_B": 0, "new_bonds_angstrom": {"Si202–N283": 1.6, "Si217–N283": 1.6}}]}}], "to_add_to_HSE06's_formation_energies_eV": {"with O from amorphous SiO₂ that is in equilibrium with the element Si": -4.29}, "charges_tried_and_not_held": {"HSE06": {"+1": "a hole lay in the stack's own filled states, wholly or in part"}, "r²SCAN": {"+1": "a hole lay in the stack's own filled states, wholly or in part"}}, "agreement_of_the_functionals": {"formation_energies_of_one_sign": "2 of 2"}, "levels_in_a_second_code_eV": {"about": "Single points in VASP 6.6.1, at 600 eV in r²SCAN and 450 eV in HSE06, on the same structures, in the lowest of the spins tried and with no test of where the charge lies, with the same correction, and lined up with our DFT code's band edges by the middle of the clean cell's gap.", "r²SCAN": {"0/−1": 0.57}}, "run_times": ["r²SCAN relaxation in our DFT code (282 atoms): 48 s on 16 vCPUs (AMD EPYC).", "search of the defect's forms with the learned potential PET-MAD, 2 runs (282 atoms): 287 to 383 s each on 16 vCPUs (AMD EPYC).", "r²SCAN single point with a search for lower states in our DFT code (282 atoms): 100 s on 16 vCPUs (AMD EPYC).", "r²SCAN rough single points on the proposed forms in our DFT code (282 atoms): 159 s on 16 vCPUs (AMD EPYC 9755).", "r²SCAN relaxation in our DFT code, 13 runs (282 atoms): 10 to 28 s each on one H100.", "relaxations with a learned potential, and not DFT, 4 runs (282 atoms): 6 to 15 s each on one shared H100.", "r²SCAN single point with a search for lower states in our DFT code, 2 runs (282 atoms): 12 to 20 s each on one H100.", "HSE06 relaxation in our DFT code (282 atoms): 221 s on 16 vCPUs (AMD EPYC).", "HSE06 single point with a search for lower states in our DFT code (282 atoms): 29 s on one H200.", "HSE06 relaxation in our DFT code, 7 runs (282 to 564 atoms): 14 to 79 s each on one H100.", "HSE06 single point with a search for lower states in our DFT code, 4 runs (282 atoms): 38 to 61 s each on one H100.", "HISS single point with a search for lower states in our DFT code, 2 runs (282 atoms): 46 to 99 s each on one H100.", "HISS single point with a search for lower states in our DFT code (282 atoms): 53 s on one H200.", "TASK single point with a search for lower states in our DFT code, 2 runs (282 atoms): 13 to 14 s each on one H100.", "TASK single point with a search for lower states in our DFT code (282 atoms): 84 s on 16 vCPUs (AMD EPYC).", "HSE06 relaxation in our DFT code (564 atoms): 32 s on one H200."]}